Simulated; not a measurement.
{"formula": "Sc6GeSi2S3", "space_group": "C2/m", "property": "orbital make-up of the electronic states", "method": {"name": "r²SCAN, with Löwdin's projections of the states", "program": "our DFT code", "known_error": "In our tests on 61 crystals, our DFT code and VASP agreed within 0.05 eV on a centre and 1 point on a share nine times in ten, but another choice of orbitals often changes a share by 10 to 60% of itself, and typically moves a centre by 0.1 eV, or by 0.3 for an early metal's d and 0.7 for a metal's p."}, "notes": ["Our DFT code projects the states on free atoms' orbitals, made orthogonal by Löwdin's method, and our own script averages over energy, so counts and shares are approximate.", "A shell's centre is the mean energy of the middle 80% of its filled states, over all its element's atoms, and its marks are the means around their 10% and 90% points. Its count includes its share of the bonds, so a formally empty shell has one too.", "Energies are from the Fermi level, and states are counted down to −17 eV. A shell may have gaps between its marks, so its centre is a mean and needn't be a level. Weight in a distant band can pull a mark far out, and the centre too.", "Densities of states are of both spins, and are converged to about 5%, except beside narrow peaks and in dips. Those at the Fermi level are averaged over about 0.1 eV, so beside a steep edge they take in its tail.", "The rest of the states lies in shells that aren't named, such as most elements' outer s, or in no orbital, as between the atoms. Most metals' empty p shells aren't projected on, so their neighbours' counts and shares take in part of that weight.", "The d shell of Sc is wide enough to take in part of the neighbours' states, so its weight in the filled states and at the Fermi level can be too high."], "structure": {"cell": {"a": 16.641, "b": 3.761, "c": 7.651, "beta": 104.71}, "sites": [["Sc", "4i", 0.1671, 0, 0.5829], ["Sc", "4i", 0.1671, 0, 0.0847], ["Sc", "4i", 0.5005, 0, 0.251], ["Ge", "2a", 0, 0, 0], ["Si", "4i", 0.3333, 0, 0.6664], ["S", "2c", 0, 0, 0.5], ["S", "4i", 0.3334, 0, 0.1666]], "relaxed_in": "r²SCAN", "starting_structure": "a calculated one from the Alexandria database"}, "values": {"filled_shells": {"Sc 3d": {"electrons_per_atom": 1.8, "centre_eV": -2.51, "lower_mark_eV": -7.1, "upper_mark_eV": -0.4}, "Ge 4s": {"electrons_per_atom": 1.4, "centre_eV": -8.28, "lower_mark_eV": -8.9, "upper_mark_eV": -6.4}, "Ge 4p": {"electrons_per_atom": 3.3, "centre_eV": -1.78, "lower_mark_eV": -3.9, "upper_mark_eV": -0.6}, "Si 3p": {"electrons_per_atom": 3.3, "centre_eV": -1.76, "lower_mark_eV": -3.7, "upper_mark_eV": -0.6}, "S 3p": {"electrons_per_atom": 4.8, "centre_eV": -4.68, "lower_mark_eV": -5.7, "upper_mark_eV": -3.4}}, "states_at_the_fermi_level_per_eV_per_atom": 0.23, "mean_states_per_eV_per_atom_in_ranges_from_the_fermi_level": {"−1.5 to 0 eV": 0.47, "−0.3 to 0 eV": 0.3, "0 to 0.3 eV": 0.19, "0 to 1.5 eV": 0.36}, "shares_at_the_fermi_level_percent": {"Sc 3d": 62, "Si 3p": 20, "Ge 4p": 10, "S 3p": 5, "the rest": 4}, "states_at_the_fermi_level_per_eV_per_atom_of_its_element": {"Sc 3d": 0.29, "Ge 4s": 0.001, "Ge 4p": 0.29, "Si 3p": 0.28, "S 3p": 0.045}}, "ground_state": {"method": "r²SCAN", "program": "our DFT code", "energy_above_hull_meV_per_atom": 74, "magnetic_order": "none"}, "notes_on_the_results": {"notes": ["Within 1.5 eV of the Fermi level the density of states, per eV and atom and averaged over about 0.1 eV, is highest (0.79) at the lower end of that range. Within 1.5 eV of the Fermi level it is lowest (0.19) at +0.20 eV."]}, "run_times": {"this_property": ["Our DFT code, r²SCAN single point with density of states (12 atoms, 500 k-points, 2,916-point k-mesh for the density of states): 61 s on 16 vCPUs (AMD EPYC)."]}}